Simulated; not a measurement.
{"formula": "Ba2Ga2Al3", "space_group": "C2/m", "property": "optical response and colour of a metal", "method": {"name": "r²SCAN", "program": "dft", "known_error": "In our tests on 21 metals, its reflectance near 633 nm missed the measured one by 4 percentage points in the median, but by 19 to 28 in copper, TiN and AuAl₂, and in an earlier test by 38 in VN."}, "notes": ["The spectrum is that of independent particles, without local fields or spin–orbit coupling. The free electrons' damping isn't calculated, but taken as 0.1 eV. The transitions between bands are smeared by 0.1 eV, and their lifetimes, which would smooth peaks and dips, are left out.", "A reflectance is a flat surface's at normal incidence, and the colour is that of its mirror reflection in daylight. They and ε are means over polarisations. The film is free-standing and has that mean ε, and the sunlight is AM1.5G. The sphere is far smaller than the wavelength, and a value for a range is a mean over photon energy.", "The lowest plasmon is taken as the first energy at which ε₁ rises through zero with an ε₂ under 2, or under 5 if that zero is sharp. The strongest peak of energy loss can lie far higher. Over 8 eV ε₁ often grazes zero, so the plasmon can be many eV wide, and another zero could have counted. Its energy hasn't been tested against measurement."], "structure": {"cell": {"a": 12.929, "b": 4.285, "c": 7.19, "beta": 101.04}, "sites": [["Ba", "4i", 0.3245, 0, 0.2653], ["Ga", "4i", 0.3963, 0, 0.8107], ["Al", "2a", 0, 0, 0], ["Al", "4i", 0.0569, 0, 0.3686]], "relaxed_in": "r²SCAN", "starting_structure": "a calculated one from the Alexandria database"}, "values": {"unscreened_plasma_energy_of_free_electrons_eV": 3.11, "least_unscreened_plasma_energy_over_polarisations_eV": 1.97, "polarisation_of_plasmon_and_onset": "in the direction in which the crystal conducts best", "lowest_plasmon_eV": 10.75, "interband_onset_eV": null, "reflectance_percent": {"450 nm": 53, "550 nm": 50, "633 nm": 50, "650 nm": 50}, "permittivity_at_633_nm": {"ε1": 3.7, "ε2": 21}, "interband_ε2": {"0.5 eV": 27, "0.75 eV": 22, "1 eV": 19, "1.25 eV": 17, "1.5 eV": 20, "2 eV": 20, "3 eV": 14, "5 eV": 4.8}, "colour_CIELAB": {"L*": 77, "a*": 0, "b*": -2, "C*": 2}, "sunlight_absorbed_by_an_opaque_piece_percent": 49, "daylight_through_a_10_nm_film_percent": 24, "width_of_hyperbolic_range_eV": 0.0, "absorption_of_a_small_sphere_in_water_um2_per_um3": {"400 to 700 nm": 13, "700 to 1350 nm": 5.0}, "mean_interband_ε2_from_800_to_2500_nm": 20}, "ground_state": {"method": "r²SCAN", "program": "dft", "energy_above_hull_meV_per_atom": 77, "magnetic_order": "none"}, "notes_on_the_results": {"notes": ["The free electrons' plasma energy is 3.11 eV (3.9 along b, 3.2 perpendicular to the ab plane and 2.0 along a). The plasmon is given for light polarised in the direction in which the crystal conducts best. That polarisation's ε₁ first rises through zero at 1.06 eV, but with an ε₂ of 22 that is too damped to count as a plasmon. The lowest zero that is sharp, or has little loss, is the plasmon at 10.75 eV.", "Up to 8 eV, the mean ε₂ of the transitions between bands has a local peak of 22 at 1.7 eV. For light polarised in the direction in which the crystal conducts best, the ε₂ of the transitions between bands is already over 1 at 0.3 eV, the lowest energy that is looked at, so no onset is given. A clear window, in which it stays under 1 just above the plasmon, is looked for only where the plasmon lies under 5 eV.", "At 633 nm, by axis, ε is −0.94 + 19i perpendicular to the ab plane, 3.7 + 32i along b and 8.2 + 11i along a. Depending on the polarisation, the reflectance runs from 38 to 59%, a contrast of 21 points.", "The absorption of a small sphere of it in water has no strong, clear peak between 0.5 and 5 eV, but rises to 118 μm² per μm³ by 5 eV. The sphere's plasmon needs ε₁ near −3.5 and a small ε₂.", "From 1.82 eV to 3.65 eV, ε₁ is negative for one polarisation and positive for another, and that is the widest of several such stretches. But to count as hyperbolic it has to be larger in size than ε₂ in both, and no such range is 0.05 eV wide. Within that stretch it comes nearest at 2.58 eV, where ε is −11 + 19i along b and 7.7 + 14i along a."]}, "run_times": {"this_property": ["r²SCAN single point with independent-particle optics (7 atoms, 300 k-points, 150-point k-mesh for the optics, 93 bands, k·p interpolation between the k-points): 78 s on 4 vCPUs (AMD EPYC)."]}}